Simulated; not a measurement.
{"formula": "Au4InGaBi2", "space_group": "P2/m", "property": "Mössbauer parameters", "of": {"nucleus": "197Au"}, "method": {"name": "r²SCAN", "program": "dft", "known_error": "Those of linear gold(I) were 11 to 38% too small, and those of square-planar gold(III) up to 1.9 mm/s off, most of all where the measured one is near zero."}, "notes": ["Spin–orbit coupling is left out, which can move the gradients at and beside Au, In and Bi. In our tests it moved some heavy elements' by next to nothing, and Bi's in Bi₂Se₃ by over half.", "The line was fitted to shifts from −1.47 to +2.45 mm/s, so one outside that range may be further off."], "caution": "Some of these results are doubtful; see the notes after them.", "structure": {"cell": {"a": 6.377, "b": 4.216, "c": 7.338, "beta": 112.26}, "sites": [["Au", "2m", 0.1998, 0, 0.7208], ["Au", "2n", 0.2116, 0.5, 0.2505], ["In", "1a", 0, 0, 0], ["Ga", "1f", 0, 0.5, 0.5], ["Bi", "1e", 0.5, 0.5, 0], ["Bi", "1g", 0.5, 0, 0.5]], "relaxed_in": "r²SCAN", "starting_structure": "a calculated one from the Alexandria database"}, "values": {"sites": {"Au1": {"isomer_shift_mm_per_s": null, "quadrupole_splitting_mm_per_s": 0.22, "Vzz_1e21_V_per_m2": 1.96, "asymmetry": 0.71, "Vzz_axis": "along a"}, "Au2": {"isomer_shift_mm_per_s": null, "quadrupole_splitting_mm_per_s": 0.36, "Vzz_1e21_V_per_m2": 3.42, "asymmetry": 0.04, "Vzz_axis": "at 74° to its shortest bond (to Ga)"}}}, "ground_state": {"method": "r²SCAN", "program": "dft", "energy_above_hull_meV_per_atom": 77, "magnetic_order": "none"}, "notes_on_the_results": {"notes": ["The parameters are for atoms at rest. Velocities are for the γ ray of 77.3 keV. The splitting has the sign of eQVzz, for the ground level's tabulated quadrupole moment Q of +547 mb (Stone, IAEA, INDC(NDS)-0833, 2021). A site's number counts its element's sites in the structure's order.", "At Au1 the isomer shift comes out as +3.95 mm/s.", "At Au1, a coarser mesh of k-points changes the quadrupole splitting by 0.03 mm/s.", "At Au2 the isomer shift comes out as +4.33 mm/s.", "At Au2, a coarser mesh of k-points changes the quadrupole splitting by 0.02 mm/s.", "By Löwdin's projections in the DFT code, Au1's d orbitals hold 9.64 electrons, and dxy + dx²−y² − (dxz + dyz)/2 − dz² is −0.03, with z along the axis of Vzz; Au2's d orbitals hold 9.65 electrons, and dxy + dx²−y² − (dxz + dyz)/2 − dz² is −0.03, with z along the axis of Vzz. These counts move charge from anions to cations, so they compare only between sites with like neighbours, and to about 0.03 electron. A positive imbalance makes Vzz more positive, but uneven p orbitals, which aren't counted, often outweigh it.", "The isomer shift is against a source in Pt, from the density at the nucleus by a straight line that is fitted to the measured shifts of 12 sites. It misses those by nearly a fifth of their range, so the shift isn't given as a value."]}, "run_times": {"this_property": ["r²SCAN single point with electric field gradients (8 atoms, 2,178 k-points): 40 s on 16 vCPUs (Intel Xeon).", "r²SCAN single point with electric field gradients on a coarser k-mesh as a check (8 atoms, 1,080 k-points): 59 s on 4 vCPUs (Intel Xeon).", "r²SCAN single point (8 atoms, 490 k-points): 15 s on 16 vCPUs (AMD EPYC).", "Together these used 19 vCPU-minutes."]}}